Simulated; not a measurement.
{"formula": "Ba4TbSbO8", "space_group": "Cmmm", "property": "refractive index and optical absorption", "method": {"name": "r²SCAN by independent particles, moved to HSE06's gap, without excitons, local fields, phonons or spin–orbit coupling", "program": "our DFT code", "known_error": "We have no test with 4f electrons held in the core, and in our tests on 54 other crystals with direct gaps over 1.2 eV, it missed the refractive index measured below the gap by 3% on average."}, "notes": ["If p, d or f levels of Sb form a band edge, spin–orbit coupling mixes them, which can brighten a weak or forbidden transition, though not one that parity forbids, and can shrink the spread between polarisations. The 4f electrons of Tb are held in the core, so every transition from or to them is missing, and the real crystal can absorb light below these onsets.", "Coordinates of k are in the reciprocal axes of the conventional cell.", "The remaining notes are on the crystal's structure and ground state.", "Tb is calculated as trivalent, with its 4f electrons held in the core, so their moment and levels are left out. Its PAW file is pslibrary's, regenerated with an added f projector that was set by agreement with VASP.", "Tb's filled 4f level can really lie above the anions' bands, and narrow the gap greatly.", "The gap in r²SCAN is usually too narrow, unless a real 4f level lies inside it.", "The ground state's values with spin–orbit coupling are our DFT code's without it, plus the changes that VASP finds in r²SCAN, since our DFT code can't add it with our PAW files that hold 4f electrons in the core."], "structure": {"cell": {"a": 5.946, "b": 13.528, "c": 5.977}, "sites": [["Ba", "4i", 0, 0.3529, 0], ["Ba", "4j", 0, 0.1484, 0.5], ["Tb", "2a", 0, 0, 0], ["Sb", "2c", 0.5, 0, 0.5], ["O", "4i", 0, 0.1671, 0], ["O", "4j", 0, 0.3495, 0.5], ["O", "8o", 0.2621, 0, 0.268]], "relaxed_in": "r²SCAN", "starting_structure": "a guess, made by putting other elements into another crystal's structure, and relaxing or resizing it with learned potentials"}, "values": {"refractive_index_at_long_wavelengths": 1.91, "electronic_permittivity": 3.66, "refractive_index_at_589_nm": 1.95, "refractive_index_at_589_nm_by_polarisation": {"along a": 1.93, "along b": 1.97, "along c": 1.93}, "birefringence_at_long_wavelengths": 0.036, "birefringence_at_589_nm": 0.038, "abbe_number": 41, "onset_of_direct_absorption_at_1_per_μm_eV": 5.24, "onset_above_band_gap_eV": 0.62, "onset_of_direct_absorption_at_10_per_μm_eV": 6.1, "direct_absorption_at_589_nm_per_μm": 0, "efficiency_of_an_ideal_solar_cell_0.5_μm_thick_by_direct_absorption_percent": 0.0}, "ground_state": {"method": "r²SCAN", "program": "our DFT code", "energy_above_hull_meV_per_atom": 0, "magnetic_order_without_4f_moments": "none"}, "notes_on_the_results": {"notes": ["Every transition is moved up by 1.08 eV, which makes the least direct gap 4.83 eV, as in HSE06. The band gap in HSE06 is 4.62 eV, and without phonons nothing is absorbed between the two.", "The transition across r²SCAN's least direct gap, at the zone-boundary point k = (0, 1, 0), is forbidden or nearly so: its Kane energy 2|p|²/m is under 0.01 eV. The first transition at that point whose mean Kane energy is 1 eV or more lies 1.17 eV higher.", "Direct absorption that is under 1 per μm, but can still matter in a thick piece, begins at the least direct gap of 4.83 eV.", "Some polarisation reaches 1 per μm at 5.22 eV, and at 5.43 eV all of them do, a spread of 0.21 eV. By axis, it is first reached at 5.22 eV along a, 5.43 eV along b and 5.22 eV along c.", "Up to 12 eV, the mean ε₂, smoothed by 0.1 eV, has peaks of 4.5 at 7.5 eV and 5.3 at 8.5 eV.", "The onsets share the error of HSE06's gap. In our tests on crystals other than halides to which it gave 4 to 6 eV, HSE06 missed 14 measured band gaps by 0.4 eV on average, nearly always too narrow, and 28 edges of absorption by as much, either way."]}, "run_times": {"this_property": ["Our DFT code, HSE06 single point with band energies (14 atoms, 36 k-points, bands at 3 k-points): 77 s on 16 vCPUs (Intel Xeon).", "Our DFT code, r²SCAN single point with independent-particle optics (14 atoms, 72 k-points, 131 bands, k·p interpolation between the k-points): 83 s on 4 vCPUs (Intel Xeon).", "Our DFT code, r²SCAN single point with independent-particle optics (14 atoms, 72 k-points, 1 k-point for the optics, 52 empty bands): 28 s on 4 vCPUs (Intel Xeon).", "Together these used 28 vCPU-minutes."]}}